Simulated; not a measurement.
{"formula": "La3TeO7", "space_group": "Cmcm", "property": "band gap", "method": {"name": "HSE06, without phonons or spin–orbit coupling, but for the values that name the coupling", "program": "dft", "known_error": "In our tests HSE06 closed several narrow gaps, of up to 0.3 eV, and an optical one of 0.75 eV. A zero can also be false where the real crystal has a lower symmetry."}, "notes": ["The calculation keeps the crystal's symmetry, so it could miss a gap that needs orbitals or charges to order, or atoms to pair."], "caution": "The crystal's structure or ground state is in some doubt; see the notes after the results.", "values": {"band_gap_eV": 0.0, "band_gap_with_spin_orbit_eV": 0.0}, "structure": {"cell": {"a": 7.792, "b": 11.145, "c": 7.956}, "sites": [["La", "4a", 0, 0, 0], ["La", "8g", 0.2375, 0.2627, 0.25], ["Te", "4b", 0, 0.5, 0], ["O", "4c", 0, 0.1339, 0.25], ["O", "4c", 0, 0.4516, 0.25], ["O", "4c", 0, 0.8712, 0.25], ["O", "16h", 0.194, 0.3769, 0.5235]], "relaxed_in": "r²SCAN", "starting_structure": "a calculated one from the Alexandria database"}, "ground_state": {"method": "r²SCAN", "program": "dft", "energy_above_hull_meV_per_atom": 86, "band_gap_eV": 0.0, "band_gap_with_spin_orbit_eV": 0.0, "magnetic_order": "none"}, "notes_on_the_results": {"notes": ["When HSE06 is made self-consistent with spin–orbit coupling, there is still no gap.", "The remaining notes are on the crystal's structure and ground state.", "The ground state's Fermi level lies about 0.8 eV above a gap of about 1.6 eV, with 2 electrons between them for every 22 atoms, and about 1.1 eV below a gap of about 0.9 eV, with 2 holes between them for every 22 atoms.", "By the formula's charges, its Te has a partly filled s shell, so in the real crystal those ions may split into two valences and open a gap. In our tests BaBiO₃, SrBiO₃ and BiO₂ were metals with one Bi site, but had gaps in lower forms with two."]}, "run_times": {"this_property": ["HSE06 single point with band energies (22 atoms, 48 k-points, bands at 6 k-points): 43 s on 16 vCPUs (AMD EPYC).", "r²SCAN+SOC single point with band energies (22 atoms, 72 k-points, with a search for the band edges over many further k-points): 39 s on 16 vCPUs (AMD EPYC).", "HSE06+SOC single point with band energies (22 atoms, 48 k-points, bands at 2 k-points): 6.0 min on 16 vCPUs (AMD EPYC).", "Together these used 2.0 vCPU-hours."]}}